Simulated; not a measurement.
{"property": "adsorption energy", "adsorbate": "O", "adsorbate_name": "oxygen atom", "adsorbate_formula": "O", "surface": "bare TiN(100)", "series": ["Adsorption of single atoms on bare TiN(100), changing the element", "Adsorption of OHx on bare TiN(100), changing the number of H", "Adsorption of O on the bare (100) faces of cubic nitrides and carbides, changing the compound", "Adsorption of O on the metals, nitrides and oxides that meet in selective deposition, changing the surface"], "definition": "The energy of the slab with one adsorbate, less those of the relaxed clean slab and the free adsorbate, so that a negative one means binding. It has no zero-point, thermal or spin–orbit term.", "method": "Plane-wave PAW DFT, with a dipole correction and Gaussian smearing of 0.2 eV, extrapolated to none. r²SCAN+rVV10 relaxed the slabs at a cutoff of 570 eV with a shifted 2×2 mesh, and their energies are single points with a Γ-centred 3×3 mesh. rev-vdW-DF2, vdW-DF2 and RPBE each relaxed the lowest structure and its references again, with no search of its own (so a looser form may be lower in it) and with the slab scaled to its own lattice, at 510 eV (570 for vdW-DF2). The free adsorbate is in a box, at Γ with 0.01 eV of smearing. The DFT code's cutoffs are the middle of a smooth edge, and its single points have its search for lower electronic states. The slab's runs have no spin, and that with the adsorbate was tested for a magnetic state.", "slab": "The slab was cut from the bulk crystal, with 4 atomic layers. The lowest 2 are held at the bulk's places. Its cell has 52 Ti and 52 N, and one adsorbate on one side, which is 0.86 per nm².", "search": "The learned potential PET-MAD with D3 and another learned potential proposed poses from 128 starts and 24 further moves. DFT took a few steps in 2 trials, and went on to relax 1. The search didn't look for reactions with the surface or for sites beneath it, which may lie lower. Starts were put in contact, so a barrier may lie between the gas and a structure here.", "known_errors": "Against 5 measured energies of small molecules on RuO₂, IrO₂ and TiN, r²SCAN+rVV10 failed our check. It missed them by 0.47 eV on average (41% of their mean), mostly binding too strongly. The other methods' errors in the energies were 31% in rev-vdW-DF2, 17% in vdW-DF2 and 36% in RPBE. Against the RPA on its own structures, on Cu, Ru, Mo and TiN, r²SCAN+rVV10 bound molecules more strongly by 0.42 eV on average (44%, in 38 cases), and atoms and radicals by 0.45 eV (12%, in 17). rev-vdW-DF2 did so by 21% and 13%. In 70 random cases, two searches that were at least as thorough as this one differed by over 0.05 eV in five (by up to 1.2 eV, or about 50%), and in a sixth only one of them found a minimum with the molecule whole. So a lower structure is missed in a few per cent or more. In 25 cases, 1.3 to 2 times the area moved the energy by 0.02 eV on average (1%), and 0.19 at most. On ten metallic faces two more held layers moved CO's and O's energies by 0.06 eV on average (2%), and by 0.13 at most. ", "adsorption_energy_eV": {"r²SCAN+rVV10": -6.15, "rev-vdW-DF2": -6.14, "vdW-DF2": -6.25, "RPBE": -5.82}, "the_same_from_half_of_O2_eV": {"r²SCAN+rVV10": -3.31, "rev-vdW-DF2": -3.05, "vdW-DF2": -3.56, "RPBE": -2.92}, "in_r²SCAN+rVV10": {"geometry": {"about": "A bond here is a distance within 0.4 Å of the sum of two covalent radii, or 0.3 Å with H.", "binding": "It is bonded to 1 Ti of the surface. Within the slab 1 Ti–N bond opened.", "bonds_to_the_surface": {"adsorbate O to surface Ti (which had 5 N among its neighbours)": {"ang": [1.64], "bond_index_ICOBI": [2.02]}}, "height_of_its_lowest_O_over_the_outermost_N_and_Ti_ang": 2.17, "largest_move_in_the_slab_but_for_H_ang": {"Ti": 0.62}, "shortest_distance_to_its_periodic_images_ang": 10.77}, "parts_of_the_energy_eV": {"straining_the_slab": 1.7, "joining_the_two_in_those_shapes": -7.85}, "rVV10's_term_within_the_whole_eV": -0.03, "bader_charges_e": {"net_on_the_adsorbate's_atoms": -0.96, "at_its_closest_bonds_before_and_after": {"surface Ti (which had 5 N among its neighbours)": [1.84, 2.01]}}, "work_function_clean_and_covered_eV": [2.78, 3.67], "d_band_centre_of_the_clean_site_from_the_fermi_level_eV": {"Ti": 0.83}, "moments_muB": {"free_adsorbate": 2.0, "clean_slab": 0.0, "slab_with_the_adsorbate": 0.0, "of_which_on_the_adsorbate_by_hirshfeld": 0.0}, "vibrations": {"about": "Harmonic and unscaled. The slab is fixed but for atoms bonded to the adsorbate (unless 6.5 or more times as heavy as their partner), so some modes are partly the slab's. The zero-point change is with all of it fixed. The adsorbed list has only modes with over 12% of their kinetic energy on the adsorbate. Modes against the surface are rough, and those under 100 cm⁻¹ aren't listed.", "adsorbed_per_cm": [975], "change_of_zero_point_energy_on_adsorption_eV": 0.07}, "structure": {"about": "In Å, from the slab's nearest atom, with z along the outward normal.", "cell_ang": [[10.77, 0.0, 0.0], [0.0, 10.77, 0.0], [0.0, 0.0, 23.0]], "adsorbate": ["O 0.00 0.00 1.64"], "nearest_atoms_of_the_slab": ["Ti 0.00 0.00 0.00", "N 0.42 -2.09 -0.51", "N 2.09 0.42 -0.51", "N -2.09 -0.42 -0.51", "N -0.42 2.09 -0.51", "Ti 2.48 -1.65 -0.62", "Ti -1.65 -2.48 -0.62", "Ti -2.48 1.65 -0.62", "Ti 1.65 2.48 -0.62", "N 0.00 0.00 -2.64"]}}, "as_the_other_functionals_relaxed_it": {"rev-vdW-DF2": {"lattice_longer_by_percent": 0.1, "bond_from_its_O_to_Ti_ang": 1.65}, "vdW-DF2": {"lattice_longer_by_percent": 2.5, "bond_from_its_O_to_Ti_ang": 1.67}, "RPBE": {"lattice_longer_by_percent": 1.2, "bond_from_its_O_to_Ti_ang": 1.65}}, "orbital_levels_from_the_vacuum_eV": {"about": "An empty level within 1.2 eV of the vacuum is left out.", "r²SCAN+rVV10": {"free_adsorbate": {"highest_filled": -7.89, "lowest_empty": -5.43}}}, "runs_below": "They are those on the slab with its adsorbate, and any that ran out of memory. The references' had like inputs, and are left out with their warnings. The first steps were stopped after six on purpose, which the DFT code can call a failure.", "run_times": ["relaxations with a learned potential, and not DFT, 2 runs (105 atoms): 1 to 3 s each on one shared H100.", "anneals by molecular dynamics, and relaxations with a learned potential, and not DFT (105 atoms): 13 s on one shared H100.", "search for poses with the learned potential PET-MAD-S 1.6.0 and D3 (105 atoms): 337 s on 16 vCPUs (AMD EPYC).", "r²SCAN+rVV10 first steps from several poses in the DFT code (105 atoms): 181 s on 8 vCPUs (AMD EPYC).", "r²SCAN+rVV10 forces at displaced structures, for vibrations, in the DFT code (105 atoms): 560 s on 8 vCPUs (AMD EPYC).", "r²SCAN+rVV10 single point (105 atoms): 772 s on 16 vCPUs (AMD EPYC).", "rev-vdW-DF2 relaxation (105 atoms): 87 s on 8 vCPUs (AMD EPYC).", "rev-vdW-DF2 single point (105 atoms): 68 s on 8 vCPUs (AMD EPYC).", "vdW-DF2 relaxation (105 atoms): 105 s on 8 vCPUs (AMD EPYC).", "vdW-DF2 single point (105 atoms): 102 s on 8 vCPUs (AMD EPYC).", "RPBE relaxation (105 atoms): 78 s on 8 vCPUs (AMD EPYC).", "RPBE single point (105 atoms): 85 s on 8 vCPUs (AMD EPYC)."]}